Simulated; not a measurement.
{"series": "Core levels after adsorption of the compounds MH3 on bare NiAl(110)", "what_changes": "the central atom M", "about": "These values are gathered from the members' own records, and the series may have further members that aren't given here. A pair of members is compared in the methods that have both. The methods disagree on it if two put it in opposite orders, each by more than any stated margin, and it's otherwise too close to tell if one is within that margin. Signs are counted likewise. A percentage is null where the mean size is within the margin. Agreement between methods doesn't show that they're right.", "quantities": [{"quantity": "shift of the named atom's line from the free molecule's, in eV", "methods_and_checks": ["Plane-wave PAW DFT in VASP 6.6.1, as the difference of total energies with and without a core hole, corrected on a surface for the hole's periodic images. Each functional takes the same structure, which r²SCAN+rVV10 in our DFT code relaxed, mostly from a learned potential's proposal. Each element's binding energies are tied to one measured line, so the functionals' agreement on their size shows little, and it's their changes between members that test them. The runs have a frozen core, and on our test molecules r²SCAN's 2p shifts of Al, Si, P and S were on average 6 to 7% larger than all-electron PySCF's, by up to 0.6 eV, and some metals' were off by as large a share or more. A small shift whose initial- and final-state parts nearly cancel can be off by a larger one. A member with unlike atoms of an element gives the sort that its note names. Unless the quantity names an element, that atom can be of another element from one member to the next, as the one that binds comes first. Outside metals each face has its own zero, its vacuum level, so a change of binding energy between faces includes that of their potentials, and spectra wouldn't show it as it stands. Members can differ in their site and coverage, and their own records have the known errors."], "members": [{"member": "BH3", "note": "1s of B in BH3, bonded to 3 H, and to 2 Ni and Al of the surface; counted from free BH3's B bonded to 3 H; its sort is unchecked against measurements", "r²SCAN": -4.99, "RPBE": -5.16, "PBEsol": -5.01}, {"member": "PH3", "note": "2p3/2 of P in PH3, bonded to 3 H, and to Ni of the surface; counted from free PH3's P bonded to 3 H; its sort is unchecked against measurements", "r²SCAN": -1.28, "RPBE": -1.53, "PBEsol": -1.37}, {"member": "AsH3", "note": "3d5/2 of As in AsH3, bonded to 3 H, and to Ni of the surface; counted from free AsH3's As bonded to 3 H; its sort is unchecked against measurements", "r²SCAN": -1.47, "RPBE": -1.7, "PBEsol": -1.54}], "agreement": {"margin": 0.1, "all methods": {"on_each_member's_sign": {"agree": 3, "disagree": 0}, "on_each_pair's_order": {"agree": 3, "disagree": 0}}, "RPBE against r²SCAN": {"on_each_member's_sign": {"agree": 3, "disagree": 0}, "on_each_pair's_order": {"agree": 3, "disagree": 0}, "mean_difference": -0.217, "mean_absolute_difference_as_percent_of_the_mean_size": 8.4, "mean_absolute_difference_in_changes_between_members_as_percent_of_their_mean_size": 2.2}, "PBEsol against r²SCAN": {"on_each_member's_sign": {"agree": 3, "disagree": 0}, "on_each_pair's_order": {"agree": 3, "disagree": 0}, "mean_difference": -0.06, "mean_absolute_difference_as_percent_of_the_mean_size": 2.3, "mean_absolute_difference_in_changes_between_members_as_percent_of_their_mean_size": 1.9}}}, {"quantity": "shift from the substrate's own line, of a surface atom that the species has changed, in eV", "methods_and_checks": ["Plane-wave PAW DFT in VASP 6.6.1, as the difference of total energies with and without a core hole, corrected on a surface for the hole's periodic images. Each functional takes the same structure, which r²SCAN+rVV10 in our DFT code relaxed, mostly from a learned potential's proposal. Each element's binding energies are tied to one measured line, so the functionals' agreement on their size shows little, and it's their changes between members that test them. The runs have a frozen core, and on our test molecules r²SCAN's 2p shifts of Al, Si, P and S were on average 6 to 7% larger than all-electron PySCF's, by up to 0.6 eV, and some metals' were off by as large a share or more. A small shift whose initial- and final-state parts nearly cancel can be off by a larger one. A member with unlike atoms of an element gives the sort that its note names. Unless the quantity names an element, that atom can be of another element from one member to the next, as the one that binds comes first. Outside metals each face has its own zero, its vacuum level, so a change of binding energy between faces includes that of their potentials, and spectra wouldn't show it as it stands. Members can differ in their site and coverage, and their own records have the known errors."], "members": [{"member": "BH3", "note": "2p3/2 of surface Ni bonded to H, 6 Al and 4 Ni, and to B of the species; its sort is unchecked against measurements", "r²SCAN": 0.03, "RPBE": 0.02, "PBEsol": 0.02}, {"member": "PH3", "note": "2p3/2 of surface Ni bonded to 6 Al and 4 Ni, and to P of the species; its sort is unchecked against measurements", "r²SCAN": 0.38, "RPBE": 0.33, "PBEsol": 0.31}, {"member": "AsH3", "note": "2p3/2 of surface Ni bonded to 6 Al and 4 Ni, and to As of the species; its sort is unchecked against measurements", "r²SCAN": 0.11, "RPBE": 0.08, "PBEsol": 0.07}], "agreement": {"margin": 0.1, "all methods": {"on_each_member's_sign": {"agree": 1, "disagree": 0, "too_close_to_tell": 2}, "on_each_pair's_order": {"agree": 2, "disagree": 0, "too_close_to_tell": 1}}, "RPBE against r²SCAN": {"on_each_member's_sign": {"agree": 1, "disagree": 0, "too_close_to_tell": 2}, "on_each_pair's_order": {"agree": 2, "disagree": 0, "too_close_to_tell": 1}, "mean_difference": -0.03, "mean_absolute_difference_as_percent_of_the_mean_size": 17.3, "mean_absolute_difference_in_changes_between_members_as_percent_of_their_mean_size": 11.4}, "PBEsol against r²SCAN": {"on_each_member's_sign": {"agree": 1, "disagree": 0, "too_close_to_tell": 2}, "on_each_pair's_order": {"agree": 2, "disagree": 0, "too_close_to_tell": 1}, "mean_difference": -0.04, "mean_absolute_difference_as_percent_of_the_mean_size": 23.1, "mean_absolute_difference_in_changes_between_members_as_percent_of_their_mean_size": 17.1}}}]}